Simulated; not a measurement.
{"formula": "ErMgPd", "space_group": "P-62m", "property": "orbital make-up of the electronic states", "method": {"name": "r²SCAN, with Löwdin's projections of the states", "program": "our DFT code", "known_error": "In our tests on 61 crystals, our DFT code and VASP agreed within 0.05 eV on a centre and 1 point on a share nine times in ten, but another choice of orbitals often changes a share by 10 to 60% of itself, and typically moves a centre by 0.1 eV, or by 0.3 for an early metal's d and 0.7 for a metal's p."}, "notes": ["Our DFT code projects the states on free atoms' orbitals, made orthogonal by Löwdin's method, and our own script averages over energy, so counts and shares are approximate.", "A shell's centre is the mean energy of the middle 80% of its filled states, over all its element's atoms, and its marks are the means around their 10% and 90% points. Its count includes its share of the bonds, so a formally empty shell has one too.", "Energies are from the Fermi level, and states are counted down to −12 eV, or −17 for Er 5d. A shell may have gaps between its marks, so its centre is a mean and needn't be a level. Weight in a distant band can pull a mark far out, and the centre too.", "Densities of states are of both spins, and are converged to about 5%, except beside narrow peaks and in dips. Those at the Fermi level are averaged over about 0.1 eV, so beside a steep edge they take in its tail.", "The rest of the states lies in shells that aren't named, such as most elements' outer s, or in no orbital, as between the atoms. Most metals' empty p shells aren't projected on, so their neighbours' counts and shares take in part of that weight.", "The d shell of Er is wide enough to take in part of the neighbours' states, so its weight in the filled states and at the Fermi level can be too high.", "The remaining notes are on the crystal's structure and ground state.", "Er is calculated as trivalent, with its 4f electrons held in the core, so their moment and levels are left out. Its PAW file is pslibrary's, regenerated with an added f projector that was set by agreement with VASP."], "structure": {"cell": {"a": 7.367, "c": 4.023}, "sites": [["Er", "3f", 0.4121, 0, 0], ["Mg", "3g", 0.755, 0, 0.5], ["Pd", "1a", 0, 0, 0], ["Pd", "2d", "1/3", "2/3", 0.5]], "relaxed_in": "r²SCAN", "starting_structure": "a calculated one from the Materials Project"}, "values": {"filled_shells": {"Er 5d": {"electrons_per_atom": 2.2, "centre_eV": -2.16, "lower_mark_eV": -4.3, "upper_mark_eV": -0.2}, "Pd 4d": {"electrons_per_atom": 9.4, "centre_eV": -3.55, "lower_mark_eV": -4.2, "upper_mark_eV": -2.9}}, "states_at_the_fermi_level_per_eV_per_atom": 0.73, "mean_states_per_eV_per_atom_in_ranges_from_the_fermi_level": {"−1.5 to 0 eV": 0.42, "−0.3 to 0 eV": 0.59, "0 to 0.3 eV": 0.79, "0 to 1.5 eV": 0.65}, "shares_at_the_fermi_level_percent": {"Er 5d": 57, "Pd 4d": 6, "the rest": 37}, "states_at_the_fermi_level_per_eV_per_atom_of_its_element": {"Er 5d": 1.26, "Pd 4d": 0.14}}, "ground_state": {"method": "r²SCAN", "program": "our DFT code", "energy_above_hull_meV_per_atom": 0, "magnetic_order_without_4f_moments": "none"}, "notes_on_the_results": {"notes": ["Within 1.5 eV of the Fermi level the density of states, per eV and atom and averaged over about 0.1 eV, is highest (0.81) at +0.20 eV. Within 1.5 eV of the Fermi level it is lowest (0.22) at −0.90 eV."]}, "run_times": {"this_property": ["Our DFT code, r²SCAN single point with density of states (9 atoms, 324 k-points, 1,936-point k-mesh for the density of states): 20 s on 16 vCPUs (AMD EPYC)."]}}